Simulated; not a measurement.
{"property": "adsorption energy", "adsorbate": "H2O", "adsorbate_name": "water", "adsorbate_formula": "H2O", "surface": "bare tetragonal SrTiO₃(001), TiO₂-ended", "series": ["Adsorption of the hydrides of C, N, O and F on bare tetragonal SrTiO₃(001), TiO₂-ended, changing the element", "Adsorption of water and the alcohols, ROH, on bare tetragonal SrTiO₃(001), TiO₂-ended, changing the group R", "Adsorption of OHx on bare tetragonal SrTiO₃(001), TiO₂-ended, changing the number of H", "Adsorption of oxidants on bare tetragonal SrTiO₃(001), TiO₂-ended, changing the oxidant", "Adsorption of H2O on bare TiO₂ and SrTiO₃, changing the form and face"], "definition": "The energy of the slab with one adsorbate, less those of the relaxed clean slab and the free adsorbate, so that a negative one means binding. It has no zero-point, thermal or spin–orbit term.", "method": "Plane-wave PAW DFT, with a dipole correction and Gaussian smearing of 0.01 eV, extrapolated to none. r²SCAN+rVV10 relaxed the slabs at a cutoff of 570 eV with a shifted 2×2 mesh. rev-vdW-DF2, RPBE-D3, HSE06-D3 and ωB97M-V are self-consistent single points on those structures, at 510 eV (570 for ωB97M-V). D3 is the dftd3 library's, with zero damping for RPBE and Becke–Johnson damping for HSE06. The free adsorbate is in a box, at Γ. The DFT code's cutoffs are the middle of a smooth edge, and its single points have its search for lower electronic states. The slab's runs have no spin, and that with the adsorbate was tested for a magnetic state.", "slab": "The slab was cut from the bulk crystal, with 5 planes, of which the lowest 2 are held. Its back is bare and relaxed. Its cell has 24 Ti, 64 O and 16 Sr, and one adsorbate on one side, which is 0.83 per nm².", "search": "The learned potential PET-MAD with D3 proposed poses from 80 starts and 24 further moves. DFT took a few steps in 8 trials, and went on to relax 4. The search was for the whole molecule, and didn't look for its reactions, whose products may lie much lower. Starts were put in contact, so a barrier may lie between the gas and a structure here.", "known_errors": "Against 25 measured energies of small molecules on bare MgO, TiO₂ and ZnO, r²SCAN+rVV10 passed our check. It missed them by 0.12 eV on average (20% of their mean), always binding too strongly, and changes between like cases by 0.08 eV (23%). The other methods' errors in the energies were 9% in rev-vdW-DF2, 17% in RPBE-D3, 24% in HSE06-D3 and 19% in ωB97M-V. In 76 adsorptions of molecules on silicon and, less often, its oxide and nitride, mostly weak ones, the mean differences from our values corrected to CCSD(T) were 8% (0.05 eV) for r²SCAN+rVV10, 10% for rev-vdW-DF2, 12% for ωB97M-V, 15% for RPBE-D3 and 17% for HSE06-D3. In 70 random cases, two searches that were at least as thorough as this one differed by over 0.05 eV in five (by up to 1.2 eV, or about 50%), and in a sixth only one of them found a minimum with the molecule whole. So a lower structure is missed in a few per cent or more. In 25 cases, 1.3 to 2 times the area moved the energy by 0.02 eV on average (1%), and 0.19 at most. In 27 cases on nine crystalline faces, a slab half as thick again moved it by 0.01 eV on average (1%) and 0.08 at most, but on rutile TiO₂(110) the thickness moved it by up to 0.3 eV (12%).", "notes": ["This slab is the plain cut of the crystal's low-temperature form, and leaves out any reconstruction of the real face."], "adsorption_energy_eV": {"r²SCAN+rVV10": -1.01, "rev-vdW-DF2": -0.86, "RPBE-D3": -0.75, "HSE06-D3": -1.0, "ωB97M-V": -1.02}, "agreement": "The 5 functionals agree on the sign. They span 0.27 eV, or 27% of r²SCAN+rVV10's value.", "log10_of_the_desorption_rate_per_s": {"about": "Only an estimate, which takes the binding energy for the barrier. Its prefactor of 1e15 per second is assumed, and could be off by two or three powers of ten. Each 0.1 eV of error in the energy is about another, and r²SCAN+rVV10 mostly binds too strongly, so the true rate is probably higher, and may lie outside the range. A reaction may come first.", "150 °C": {"r²SCAN+rVV10": 3, "range_over_the_functionals": [3, 6]}, "300 °C": {"r²SCAN+rVV10": 6, "range_over_the_functionals": [6, 8]}}, "in_r²SCAN+rVV10": {"geometry": {"about": "A bond here is a distance within 0.4 Å of the sum of two covalent radii, or 0.3 Å with H.", "binding": "Its O is bonded to 1 Ti of the surface. It donates 1 hydrogen bond.", "bonds_to_the_surface": {"adsorbate O (which had bonds to 2 H) to surface Ti (which had bonds to 5 O)": {"ang": [2.17], "bond_index_ICOBI": [0.31]}}, "hydrogen_bonds_ang": [{"adsorbate O–H···O": 1.96}], "height_of_its_lowest_O_over_the_outermost_O_and_Ti_ang": 2.11, "its_most_changed_bonds_free_and_adsorbed_ang": {"O–H": [[0.96, 0.979], [0.96, 0.97]]}, "angles_free_and_adsorbed_deg": {"at its bonded O": [[104.4], [103.4]]}, "largest_move_in_the_slab_but_for_H_ang": {"Ti": 0.11}, "shortest_distance_to_its_periodic_images_ang": 9.5}, "parts_of_the_energy_eV": {"straining_the_slab": 0.13, "straining_the_adsorbate": 0.01, "joining_the_two_in_those_shapes": -1.15}, "rVV10's_term_within_the_whole_eV": -0.11, "bader_charges_e": {"net_on_the_adsorbate's_atoms": 0.04, "at_its_closest_bonds_before_and_after": {"adsorbate O (which had bonds to 2 H)": [-1.14, -1.19], "surface Ti (which had bonds to 5 O)": [2.29, 2.3]}}, "dipole_of_the_free_adsorbate_debye": 1.84, "shift_of_the_vacuum_level_on_adsorption_eV": -0.12, "vibrations": {"about": "Harmonic and unscaled. The slab is fixed but for atoms bonded to the adsorbate (unless 6.5 or more times as heavy as their partner), so some modes are partly the slab's. The zero-point change is with all of it fixed. The adsorbed list has only modes with over 12% of their kinetic energy on the adsorbate. Modes against the surface are rough, and those under 100 cm⁻¹ aren't listed.", "free_per_cm": [3914, 3808, 1639], "adsorbed_per_cm": [3712, 3520, 1631, 741, 655, 412, 253, 214, 128], "change_of_zero_point_energy_on_adsorption_eV": 0.1}, "other_relaxed_structures": [{"binding": "Its O is bonded to 1 Ti of the surface. It donates 1 hydrogen bond.", "closest_bonds": ["adsorbate O (which had bonds to 2 H) to surface Ti (which had bonds to 5 O), 2.18 Å"], "energy_from_the_same_zero_eV": -0.97}], "structure": {"about": "In Å, from the slab's nearest atom, with z along the outward normal.", "cell_ang": [[11.005, 0.0, 0.0], [0.0, 11.005, 0.0], [0.0, 0.0, 25.0]], "adsorbate": ["O -0.98 1.37 2.05", "H -0.44 2.17 2.02", "H -0.34 0.66 1.81"], "nearest_atoms_of_the_slab": ["O 0.00 0.00 0.00", "Ti -1.60 1.42 -0.04", "O 0.01 2.83 -0.04", "O -2.79 0.05 -0.05", "O -2.78 2.81 -0.04", "Ti 1.24 -1.36 -0.13", "Ti 1.24 4.19 -0.13", "O 2.73 0.06 -0.02", "O 2.74 2.81 -0.04", "O -0.01 -2.73 -0.06"]}}, "orbital_levels_from_the_vacuum_eV": {"about": "A thin slab's edges differ from a thick crystal's, and may be those of either face. An empty level within 1.2 eV of the vacuum is left out.", "r²SCAN+rVV10": {"clean_slab_over_the_whole_zone": {"highest_filled": -5.5, "lowest_empty": -3.78}, "free_adsorbate": {"highest_filled": -7.59}, "clean_slab_on_the_mesh": {"highest_filled": -5.65, "lowest_empty": -3.76}, "with_the_adsorbate_on_the_mesh": {"highest_filled": -5.54, "lowest_empty": -3.64, "shares_of_those_on_the_adsorbate": [0.0, 0.0]}}, "HSE06": {"clean_slab_over_the_whole_zone": {"highest_filled": -6.16, "lowest_empty": -3.3}, "free_adsorbate": {"highest_filled": -8.68}, "clean_slab_on_the_mesh": {"highest_filled": -6.31, "lowest_empty": -3.28}, "with_the_adsorbate_on_the_mesh": {"highest_filled": -6.21, "lowest_empty": -3.16, "shares_of_those_on_the_adsorbate": [0.0, 0.0]}}}, "runs_below": "They are those on the slab with its adsorbate, and any that ran out of memory. The references' had like inputs, and are left out with their warnings. The first steps were stopped after six on purpose, which the DFT code can call a failure.", "run_times": ["search for poses with the learned potential PET-MAD-S 1.6.0 and D3 (107 atoms): 767 s on 16 vCPUs (Intel Xeon).", "r²SCAN+rVV10 first steps from several poses in the DFT code, 2 runs (107 atoms): 615 to 716 s each on 8 vCPUs (AMD EPYC).", "r²SCAN+rVV10 relaxation, 4 runs (107 atoms): 59 to 158 s each on 8 vCPUs (AMD EPYC).", "r²SCAN+rVV10 forces at displaced structures, for vibrations, in the DFT code (107 atoms): 763 s on 8 vCPUs (AMD EPYC).", "r²SCAN+rVV10 single point, 2 runs (107 atoms): 189 to 456 s each on 16 vCPUs (AMD EPYC, Intel Xeon).", "rev-vdW-DF2 and RPBE single points (107 atoms): 114 s on 8 vCPUs (Intel Xeon).", "run in the DFT code that needed more memory, 4 runs: 584 to 2,677 s each on 8 vCPUs (AMD EPYC, Intel Xeon).", "HSE06 single point (107 atoms): 1,448 s on 16 vCPUs (Intel Xeon).", "ωB97M-V single point (107 atoms): 2,385 s on 16 vCPUs (AMD EPYC)."]}